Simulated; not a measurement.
{"formula": "MgMnF4", "space_group": "Cm", "property": "effective masses", "method": {"name": "r²SCAN+U without spin–orbit coupling or phonons, as the bare bands' conductivity masses, averaged over each edge's carriers at 300 K", "program": "The DFT code and BoltzTraP2 26.3.1"}, "notes": ["A carrier's mass is the harmonic mean over directions.", "The distance to the next band is the least at one k-point, among the states within 0.1 eV of the edge.", "The moments are held in their order, which a real crystal may have lost at 300 K. Another order, even of nearly the same energy, can halve or double a heavy mass.", "These masses can depend strongly on the U, and with the same U two codes differed by a quarter in one of our tests. Real carriers in such a crystal may hop as small polarons, which are left out.", "Coordinates of k are in the reciprocal axes of the conventional cell.", "The remaining notes are on the crystal's structure and ground state.", "In our tests on five chlorides and bromides, the gap in r²SCAN with a U was up to 1.5 eV too narrow. We have tested no fluoride, whose gap may be several eV too narrow.", "r²SCAN+U can choose the wrong magnetic order, or give one to a crystal that really has none."], "caution": "Some of these results are doubtful; see the notes after them.", "values": {"electron_mass_mₑ": 0.56, "electron_density_of_states_mass_mₑ": 0.55, "effective_density_of_conduction_states_at_300_K_per_cm3": 1e+19, "conduction_bottom_at": "Γ", "distance_to_the_next_conduction_band_of_its_spin_eV": 1.17, "hole_mass_mₑ": 21, "hole_masses_by_direction_mₑ": {"at 9° from c": 12, "along b": 28, "at 9° from the normal to the bc plane": 40}, "hole_density_of_states_mass_mₑ": 14, "effective_density_of_valence_states_at_300_K_per_cm3": 1.3e+21, "valence_top_at": "zone-boundary point k = (0, 0, 0.5)", "distance_to_the_next_valence_band_of_its_spin_eV": 0.06}, "structure": {"cell": {"a": 7.172, "b": 7.113, "c": 6.311, "beta": 121.95}, "sites": [["Mg", "2a", 0, 0, 0], ["Mg", "2a", 0.4398, 0, 0.8794], ["Mn", "4b", 0.4488, 0.2564, 0.4374], ["F", "2a", 0.1128, 0, 0.6183], ["F", "2a", 0.3246, 0, 0.1032], ["F", "2a", 0.5216, 0, 0.6157], ["F", "2a", 0.7682, 0, 0.1088], ["F", "4b", 0.1177, 0.2075, 0.2585], ["F", "4b", 0.3971, 0.2806, 0.7723]], "relaxed_in": "r²SCAN+U (U = 1.7 eV on Mn)", "starting_structure": "a calculated one from the Alexandria database"}, "ground_state": {"method": "r²SCAN+U", "program": "dft", "energy_above_hull_meV_per_atom": 58, "magnetic_order": "antiferromagnetic"}, "notes_on_the_results": {"notes": ["The remaining notes are on the crystal's structure and ground state.", "Another structure of this formula, one from Alexandria in space group P2_1/c, lies 51 meV per atom below the crystal."], "on_the_method": {"known_error": "We have no test on magnets or on bands as narrow as its holes', whose masses depend strongly on the functional and the U, and whose real carriers often hop as small polarons."}}, "run_times": {"this_property": ["r²SCAN+U single point with band energies, 5 runs (12 atoms, 288 k-points, spin-polarised): from 42 s (bands at 320 k-points) to 67 s (bands at 248 k-points) on 16 vCPUs (Intel Xeon), summing to 4.7 min.", "BoltzTraP2, band interpolation and Boltzmann transport (12 atoms, 6 bands, 664 irreducible k-points): 12 s on 4 vCPUs (Intel Xeon).", "Together these used 76 vCPU-minutes."]}}